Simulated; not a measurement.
{"formula": "Ce2O2(CN2)", "space_group": "P6_3/mmc", "property": "refractive index and optical absorption", "method": {"name": "r²SCAN by independent particles, moved to HSE06's gap, without excitons, local fields, phonons or spin–orbit coupling", "program": "dft", "known_error": "We have no test on magnets, and in our tests on 54 other crystals with direct gaps over 1.2 eV, it missed the refractive index measured below the gap by 3% on average."}, "notes": ["Spin–orbit coupling, which is left out, splits a partly filled f shell, and may change the gap and this spectrum markedly.", "The onsets share the error of HSE06's gap. We have no test on such magnets, and in our tests on 44 magnetic insulators of 3d metals HSE06 missed the measured gap by 0.7 eV on average.", "The remaining notes are on the crystal's structure and ground state.", "r²SCAN leaves the 4f electron of trivalent Ce at the Fermi level, which can make an insulator a metal. A partly filled 4f shell has several states in r²SCAN, and a calculation can end in one that is up to 0.1 eV per atom above the lowest.", "Beside the open 4f shell of trivalent Ce, Eu or Yb, the gap in r²SCAN usually opens at the 4f levels, and was 4 to 8 times too narrow in our tests on five oxides.", "r²SCAN can choose the wrong magnetic order, or give one to a crystal that really has none."], "caution": "Some of these results are doubtful; see the notes after them.", "structure": {"cell": {"a": 3.937, "c": 16.72}, "sites": [["Ce", "4f", "1/3", "2/3", 0.0909], ["C", "2b", 0, 0, 0.25], ["O", "4f", "1/3", "2/3", 0.5519], ["N", "4e", 0, 0, 0.1765]], "relaxed_in": "r²SCAN", "starting_structure": "a guess, made by putting other elements into another crystal's structure, and relaxing or resizing it with learned potentials"}, "values": {"refractive_index_at_long_wavelengths": 1.95, "electronic_permittivity": 3.81, "refractive_index_at_589_nm": 2.01, "refractive_index_at_589_nm_by_polarisation": {"across c": 1.93, "along c": 2.16}, "birefringence_at_long_wavelengths": 0.233, "birefringence_at_589_nm": 0.23, "abbe_number": 18, "onset_of_direct_absorption_at_1_per_μm_eV": 3.25, "onset_above_band_gap_eV": 0.04, "onset_of_direct_absorption_at_10_per_μm_eV": 3.26, "direct_absorption_at_589_nm_per_μm": 0, "efficiency_of_an_ideal_solar_cell_0.5_μm_thick_by_direct_absorption_percent": 2.4}, "ground_state": {"method": "r²SCAN", "program": "dft", "energy_above_hull_meV_per_atom": 0, "magnetic_order": "antiferromagnetic"}, "notes_on_the_results": {"notes": ["Every transition is moved up by 2.57 eV, which makes the least direct gap 3.25 eV, as in HSE06. The band gap in HSE06 is 3.21 eV, and without phonons nothing is absorbed between the two.", "The transition across r²SCAN's least direct gap, at K, is weak: its Kane energy 2|p|²/m is 0.04 eV, as a mean over polarisations (0.06 across c and 0.00 along c). Several states lie at each end, and the Kane energy is summed over those at one end. No transition at that point up to 3.0 eV higher has a mean Kane energy of 1 eV. But absorption is strong just above that gap, so the transition across the least direct gap doesn't describe the edge.", "The polarisations' onsets lie close together: their spread, from where one reaches 1 per μm to where all do, is 0.04 eV.", "Up to 10 eV, the mean ε₂, smoothed by 0.1 eV, has 7 peaks, of which the lowest in energy and the most prominent are 1.9 at 3.3 eV, 3.0 at 6.8 eV, 3.6 at 7.6 eV and 4.7 at 8.9 eV.", "The shift exceeds the gap that it corrects, so the strength of the absorption near the edge is uncertain. Where that absorption is strong, the index is uncertain too, even at long wavelengths. In a magnet one shift for all transitions is crude, and those within an ion's own shell, which colour many such crystals, are missing. Local fields, which are strong in a molecule or a molecular ion, would lower the index most along its bonds, and can halve the birefringence, though they hardly changed a carbonate's. r²SCAN misplaces the f levels of Ce, so the transitions from or to them are unreliable.", "The remaining notes are on the crystal's structure and ground state.", "In rougher runs, whose k-points may differ, another magnetic order lies only 1.6 meV per Ce above the one that is given, and has a gap in r²SCAN that is about 0.3 eV narrower."]}, "run_times": {"this_property": ["HSE06 single point with band energies (14 atoms, 54 k-points, bands at 2 k-points, spin-polarised): 3.8 min on 16 vCPUs (Intel Xeon).", "r²SCAN single point with independent-particle optics, 2 runs (14 atoms, 300 k-points, spin-polarised): 2.5 min (1 k-point for the optics, 67 empty bands) and 31 min (95 empty bands, k·p interpolation between the k-points) on 4 vCPUs (Intel Xeon).", "Together these used 3.2 vCPU-hours."]}}